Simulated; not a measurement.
{"formula": "GeIrTe", "space_group": "P2_1/c", "property": "band gap under pressure", "method": {"name": "r²SCAN, from cells of slightly less and more volume with the shape and atoms relaxed, at 0 K", "program": "dft", "known_error": "In our tests of r²SCAN on nine mostly stiff crystals without moments, the gap's dE/d ln V was on average 1.0 eV from the measured one and its dE/dP 7 meV per GPa, though a soft crystal's error per GPa can be many times that."}, "notes": ["The slopes leave out spin–orbit coupling, which can change them."], "caution": "The crystal's structure or ground state is in some doubt; see the notes after the results.", "values": {"gap_slope_with_pressure_meV_per_GPa": 21.5, "gap_slope_with_log_volume_eV": -2.85, "least_direct_gap_slope_with_log_volume_eV": -3.07, "hydrostatic_bulk_modulus_GPa": 133}, "structure": {"cell": {"a": 6.438, "b": 6.381, "c": 6.502, "beta": 114.48}, "sites": [["Ge", "4e", 0.1467, 0.1492, 0.3328], ["Ir", "4e", 0.2194, 0.0087, 0.7076], ["Te", "4e", 0.3404, 0.6218, 0.6352]], "relaxed_in": "r²SCAN", "starting_structure": "a calculated one from the Alexandria database"}, "ground_state": {"method": "r²SCAN", "program": "dft", "energy_above_hull_meV_per_atom": 0, "band_gap_eV": 0.94, "band_gap_with_spin_orbit_eV": 0.94, "magnetic_order": "none"}, "notes_on_the_results": {"notes": ["With 2% less and more volume (steps of 0.02 in ln V), and the shape and atoms relaxed, the pressure changes by +2.79 and −2.52 GPa, which is a bulk modulus of 133 GPa. Each 1% of volume changes a by 0.37%, b by 0.28% and c by 0.32%, and the angles too.", "The r²SCAN gap changes by +58 meV when squeezed and by −56 meV when stretched, so dE/d ln V is −2.85 eV and dE/dP is 21.5 meV per GPa.", "The least direct gap changes by +62 meV when squeezed and by −61 meV when stretched, so its dE/d ln V is −3.07 eV and its dE/dP is 23.1 meV per GPa.", "The remaining notes are on the crystal's structure and ground state.", "Learned potentials relaxed some other structures of this formula and put them higher, and DFT didn't calculate them, so one may still be lower.", "Without spin–orbit coupling, a narrow gap in r²SCAN of a compound of Sb, Te, Hg or Tl can be too wide as well as too narrow."]}, "run_times": {"this_property": ["r²SCAN relaxation in a fixed cell, 7 runs (12 atoms, 180 k-points): from 15 s (3 steps) to 30 s (6 steps) on 16 vCPUs (AMD EPYC), summing to 2.5 min.", "r²SCAN single point with band energies (12 atoms, 40 k-points, bands at 62 k-points): 20 s on 4 vCPUs (AMD EPYC).", "r²SCAN single point with band energies, 2 runs (12 atoms, 96 k-points, bands at 62 k-points): 8 to 11 s each on 16 vCPUs (AMD EPYC).", "Together these used 46 vCPU-minutes."]}}